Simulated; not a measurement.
{"formula": "Nd3AgSiS7", "space_group": "P6_3", "property": "lattice thermal conductivity", "of": {"temperature_K": 600}, "method": {"name": "the phonons' Boltzmann equation with three-phonon, four-phonon and isotope scattering, and wave-like tunnelling between branches, on forces from r²SCAN", "program": "Our DFT code, phono3py 4.13 and FourPhonon 1.3, with our own scripts for the force constants", "known_error": "In our test of r²SCAN near 300 K on 7 crystals with such strongly damped phonons, it was typically a factor of 1.4 from the measured value, and mostly too low."}, "notes": ["The crystal is taken as perfectly ordered, and any mixing of its elements on one kind of site, as in a solid solution, would usually lower the conductivity, and greatly if their masses differ widely.", "The conductivity is a mean over directions, for the perfect lattice as it is at 0 K, whether or not that survives to this temperature.", "The force constants were fitted to the forces in 58 randomly displaced supercells, with Born charges found by perturbation theory in our DFT code with r²SCAN.", "The strongest bonds set the cubic forces' share, which says little of a loosely held atom.", "The carriers' medians are weighted by the heat that each mode carries, and that of the free path needn't be the product of the other two. These medians follow whichever modes still carry the heat, so more scattering can raise them.", "The carriers' speed along a direction is only its part that way, and the figures that name no direction are of the mean.", "Branches are counted from the lowest at each wavevector.", "The phonons' mesh has 275 wavevectors, and a listed mode's share of the heat is that of all its equivalent wavevectors together. The modes nearest Γ also stand for the longer waves that the mesh misses, so their shares, and those of the lowest frequencies, depend on the mesh.", "Tunnelling between branches is in the conductivity, and is left out of the shares of the heat and of the medians.", "The 4f levels of Nd, which scatter phonons and hold heat in a real crystal, are left out.", "Wavevectors q are in the reciprocal axes of the conventional cell.", "Our tests of these vibrations against measurement had no crystal with a partly filled 4f shell in the core.", "The remaining notes are on the crystal's structure and ground state.", "Nd is calculated as trivalent, with its 4f electrons held in the core, so their moment and levels are left out. Its PAW file is pslibrary's, regenerated with an added f projector that was set by agreement with VASP.", "r²SCAN puts Cu's and Ag's filled d levels too high, so such a compound's gap is typically 0.6 to 1.1 eV too narrow, and can close."], "caution": "Some of these results are doubtful; see the notes after them.", "values": {"conductivity_W_per_m_K": 1.2, "conductivity_by_axis_W_per_m_K": {"a": 0.92, "b": 0.92, "c": 1.9}, "isotopically_pure_conductivity_W_per_m_K": 1.3, "conductivity_in_100_nm_grains_W_per_m_K": 1.1, "conductivity_by_axis_within_one_100_nm_grain_W_per_m_K": {"a": 0.77, "b": 0.77, "c": 1.6}, "frequency_below_which_heat_is_carried_in_100_nm_grains_cm-1": {"50%": 47, "90%": 101}, "percent_of_heat_by_the_lowest_three_branches_in_100_nm_grains": 62, "lattice_thermal_diffusivity_mm2_per_s": 0.69, "isochoric_heat_capacity_MJ_per_m3_K": 1.82, "heat_carriers": {"median_free_path_nm": 14, "median_speed_km_per_s": 2.4, "median_lifetime_ps": 6.7, "percent_of_heat_capacity_that_carries_half_the_heat": 0.84}, "heat_carriers_along_the_best_direction": {"median_speed_km_per_s": 1.8, "median_lifetime_ps": 5.3, "percent_of_heat_capacity_that_carries_half_the_heat": 0.89}, "heat_carriers_along_the_worst_direction": {"median_speed_km_per_s": 1.6, "median_lifetime_ps": 7.6, "percent_of_heat_capacity_that_carries_half_the_heat": 0.26}, "frequency_below_which_heat_is_carried_cm-1": {"50%": 45, "90%": 97}, "percent_of_heat_by_frequency_cm-1": {"0 to 20": 9, "20 to 40": 35, "40 to 60": 25, "60 to 80": 17, "80 to 100": 5, "100 to 120": 4, "120 to 140": 1, "over 140": 4}, "percent_of_heat_by_branch": {"1": 23, "2": 26, "3": 18, "4": 9, "5": 5, "6": 3, "7 to 72": 17}, "modes_that_carry_the_most_heat": [{"branch": 2, "at": "q = (1/5, 0, 1/11)", "equivalent_wavevectors": 12, "frequency_cm-1": 25, "speed_km_per_s": 2.6, "lifetime_ps": 16, "percent_of_heat": 5.6}, {"branch": 4, "at": "q = (1/5, 0, 1/11)", "equivalent_wavevectors": 12, "frequency_cm-1": 46, "speed_km_per_s": 3.6, "lifetime_ps": 7.6, "percent_of_heat": 5.3}, {"branch": 1, "at": "q = (1/5, 0, 0)", "equivalent_wavevectors": 6, "frequency_cm-1": 19, "speed_km_per_s": 2.4, "lifetime_ps": 23, "percent_of_heat": 4.5}, {"branch": 2, "at": "q = (1/5, 0, 0)", "equivalent_wavevectors": 6, "frequency_cm-1": 20, "speed_km_per_s": 2.6, "lifetime_ps": 19, "percent_of_heat": 4.4}, {"branch": 3, "at": "q = (1/5, 0, 0)", "equivalent_wavevectors": 6, "frequency_cm-1": 35, "speed_km_per_s": 3.6, "lifetime_ps": 9.5, "percent_of_heat": 4.3}, {"branch": 1, "at": "q = (1/5, 0, 1/11)", "equivalent_wavevectors": 12, "frequency_cm-1": 24, "speed_km_per_s": 2.6, "lifetime_ps": 11, "percent_of_heat": 3.9}, {"branch": 3, "at": "q = (0, 0, 1/11)", "equivalent_wavevectors": 2, "frequency_cm-1": 27, "speed_km_per_s": 4.8, "lifetime_ps": 14, "percent_of_heat": 2.6}, {"branch": 2, "at": "q = (0, 0, 1/11)", "equivalent_wavevectors": 2, "frequency_cm-1": 14, "speed_km_per_s": 2.7, "lifetime_ps": 39, "percent_of_heat": 2.2}], "heat_capacity_weighted_anharmonic_linewidth_percent_of_frequency": 4.0, "cubic_forces_at_classical_thermal_displacements_percent_of_harmonic": 24, "four_phonon_percent_of_heat_carrying_phonons_scattering": 11, "tunnelling_percent_of_conductivity": 21}, "structure": {"cell": {"a": 10.33, "c": 5.756}, "sites": [["Ag", "2a", 0, 0, 0], ["Nd", "6c", 0.1228, 0.3598, 0.4626], ["Si", "2b", "1/3", "2/3", 0.8732], ["S", "2b", "1/3", "2/3", 0.2383], ["S", "6c", 0.09, 0.2673, 0.9762], ["S", "6c", 0.1163, 0.5915, 0.7289]], "relaxed_in": "r²SCAN", "starting_structure": "a calculated one from the Materials Project"}, "ground_state": {"method": "r²SCAN", "program": "our DFT code", "energy_above_hull_meV_per_atom": 0, "magnetic_order_without_4f_moments": "none"}, "notes_on_the_results": {"notes": ["The conductivity would be 11% higher without four-phonon scattering, and unchanged in the relaxation-time approximation.", "Our own correction for the longest sound waves, which phono3py's mesh samples poorly, gives 11% of the conductivity.", "The grains' walls are taken to scatter every phonon. The conductivity in grains includes 0.26 W/(m K) of tunnelling, which was calculated again with the walls' scattering added to the modes' widths. The values by axis within one grain include tunnelling.", "Tunnelling isn't calculated again for the mean values without four-phonon scattering and with one isotope of each element, but is held at 0.26 W/(m K).", "By the fitted force constants, the lowest optical mode at Γ is 37 cm⁻¹, moving the atoms mostly along c, with 84% of its kinetic energy on Ag and 12% on Nd; and the lowest mode of the waves that double the cell, at M, is 32 cm⁻¹, moving the atoms mostly along c, with 90% of its kinetic energy on Ag. Under 40 cm⁻¹ the fit can be off by tens of cm⁻¹, and can hide a weak instability. A mode can be low because its atoms are heavy, so these shares needn't show which atom is held most loosely.", "At 600 K its phonons are strongly damped. Heat then also shifts their frequencies, which is left out, and can change the value by a third or more.", "A separate calculation of its harmonic spectrum, by frozen waves, found no imaginary mode at its own wavevectors."]}, "run_times": {"this_property": ["Drawing of randomly displaced supercells: 1 s on 4 vCPUs (AMD EPYC).", "Our DFT code, r²SCAN single point, 62 runs: from 13 s (72 atoms, 3 k-points) to 2.0 min (120 atoms, 4 k-points) on 16 vCPUs, summing to 42 min.", "Our DFT code, r²SCAN DFPT permittivity and Born charges with their ground state (24 atoms, 45 k-points, 288-point k-mesh for the field's response in a reduced basis): 8.5 min on 16 vCPUs (AMD EPYC).", "phono3py and FourPhonon, phonon Boltzmann transport with three-phonon scattering and randomly sampled four-phonon processes, after a fit of force constants to given forces (24 atoms, 275 three-phonon q-points): 4.2 min on 16 vCPUs (Intel Xeon).", "Together these used 15 vCPU-hours."]}}